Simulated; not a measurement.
{"material": "amorphous SiO₂/largely crystalline HfO₂ with an oxide layer of 75% Ga and 25% Tl", "family": "dipole layers between amorphous silica and largely crystalline hafnia", "design": {"dopant": "Tl", "codopant": "Ga", "share": 75}, "added_cations_1e14_per_cm2": {"Ga": 5.44, "Tl": 1.81}, "method": "Learned potentials made this structure. NEP89 quenched the two films, and PET-MAD relaxed them, and then, with every mass set to 25 u, melted the middle of the stack at 5000 K, held it at 3200 K for 4.5 ps, cooled it to 1400 K in 9 ps and then to 100 K, and relaxed it. r²SCAN at 500 eV (PAW, Γ point, dipole correction) then relaxed it for up to 12 steps, towards 0.12 eV/Å. Atoms tagged 0 stayed where the potentials put them, and those tagged 2 moved as one body. The undoped stacks' and crystalline oxides' values were calculated beforehand in the DFT code, with the same PAW files. A threshold shift is the vacuum step of a blank, which is the same stack with a layer of HfO₂, less this stack's.", "check_against_measurements": "This method missed its check: for six elements, differences between mean shifts were 0.32 V off, where 0.25 was allowed and predicting no change gives 0.44. That supports a large change's direction, and not its size. The other quantities are unchecked. No measured shift was compared for Ga. No measured shift was compared for Tl.", "limits": "There is no silicon channel, gate metal or fixed charge, and the layer was put at the interface by hand. The potentials have no explicit long-range electrostatics. PET-MAD's energies favour large dipoles more than r²SCAN's do, so it probably exaggerates differences between layers. The slab's free faces can set its gap. The melt's height is fixed by an assumed volume for each oxide, which the added thickness mostly repeats.", "note": "This is one small glass. Its step scatters from glass to glass by 0.6 to 1.2 V, depending on the layer, so only the mean of many is a prediction. A state's shares are as the DFT code divides it among the atoms, and another division would give other shares.", "zero_of_the_shifts": "The blank only adds HfO₂ to HfO₂, which should shift nothing, yet its vacuum step lies 0.26 ± 0.05 V from that of the stack with no layer, for an unknown cause. So the zero of these shifts is unsure by about that much, and those from the blank were mostly more negative than the measured ones.", "threshold_shift_of_all_cells_V": {"mean": -0.435, "standard_error": 0.077, "cells": 125, "mean_from_the_stack_with_no_layer": -0.174}, "r2SCAN": {"vacuum_step_hafnia_less_silica_eV": -1.132, "slab_gap_eV": 3.937, "highest_filled_state_shares": {"O": 0.96, "Si": 0.0, "Hf": 0.04, "Ga": 0.0, "Tl": 0.0}, "lowest_empty_state_shares": {"O": 0.47, "Si": 0.01, "Hf": 0.11, "Ga": 0.17, "Tl": 0.24}, "threshold_shift_V": -0.812, "largest_force_left_eV_per_angstrom": 0.273, "dopants": {"Ga": {"effective_coordination_number": 3.99, "oxygen_bond_angstrom": 1.859, "share_of_its_oxygens_on_Si": 0.17, "share_of_its_oxygens_on_Hf": 0.72}, "Tl": {"effective_coordination_number": 3.53, "oxygen_bond_angstrom": 2.726, "share_of_its_oxygens_on_Si": 0.33, "share_of_its_oxygens_on_Hf": 0.78}}, "Si_O_Si_bridges": 45, "oxygens_on_one_Si": 6, "O_O_bonds": 0}, "structure_from_the_learned_potentials": {"cell_angstrom": [10.5, 10.5, 29.0], "elements": "O O O O O Si Si O Si Si Si Si O O O O O O Si O O O Si O Si Si O Si Si O O O O O O Si O O O O Si O O O O Si Si Si O O O Si Si Si O O O O O O O Si O O O Si O O Si Si O O Hf Hf O Hf Hf O Hf O O O O O Hf O O O O Hf O O Hf Hf Hf Hf Hf O Hf O O Hf Hf O O O O O O O O Hf O O Hf O Hf O O O O O Hf O O Hf O O O O O Hf O O O O Hf O Hf O O O Hf O O Ga O Ga Tl O Ga O O O Ga Ga O Ga O Tl O O", "tags": "111000101010110100111100010011000101110011101011010100111101110001110000212121122211121111122121111122212111222222222221211111122122211121121222111111111111111111", "positions_angstrom": [[7.492, 0.804, 9.845], [1.458, 7.711, 9.96], [9.674, 8.513, 12.632], [3.056, 2.138, 5.321], [9.836, 2.84, 7.614], [6.588, 8.017, 8.57], [9.385, 6.958, 12.174], [6.633, 6.939, 7.366], [2.858, 8.233, 9.374], [5.746, 5.693, 6.878], [5.492, 3.531, 11.322], [9.728, 3.36, 6.059], [9.386, 9.583, 10.366], [4.103, 9.446, 12.953], [7.892, 8.933, 8.416], [2.677, 0.345, 11.169], [4.562, 0.267, 6.488], [6.863, 2.815, 7.554], [6.356, 6.595, 11.502], [1.618, 2.627, 11.709], [6.467, 2.383, 12.017], [6.386, 7.348, 10.048], [1.737, 2.535, 6.155], [1.404, 1.349, 7.231], [3.181, 6.99, 6.734], [0.875, 6.184, 10.032], [0.522, 5.616, 8.563], [4.098, 9.515, 7.355], [9.41, 9.95, 11.934], [2.726, 7.09, 13.0], [2.936, 9.624, 8.506], [5.341, 8.984, 8.244], [10.031, 4.957, 6.185], [0.178, 0.455, 12.141], [1.696, 6.51, 6.333], [1.271, 1.176, 11.162], [3.85, 8.539, 10.606], [1.976, 4.403, 13.401], [3.284, 7.019, 8.368], [5.412, 4.876, 8.24], [3.993, 9.931, 11.424], [0.628, 1.454, 9.706], [6.152, 4.993, 11.297], [1.871, 3.975, 6.923], [3.979, 3.694, 11.876], [6.883, 3.196, 5.959], [2.359, 4.039, 11.904], [3.472, 9.361, 15.792], [3.531, 8.483, 6.232], [2.274, 9.008, 16.92], [0.426, 2.668, 5.199], [4.065, 7.868, 13.375], [5.512, 3.273, 8.354], [0.095, 1.511, 8.186], [9.966, 6.416, 10.776], [7.795, 6.795, 12.169], [1.881, 5.135, 10.79], [10.024, 5.993, 13.3], [6.562, 4.777, 5.83], [5.391, 0.183, 11.162], [7.963, 0.174, 12.299], [8.508, 10.204, 9.174], [9.449, 0.382, 8.089], [4.343, 6.039, 6.154], [8.344, 2.953, 5.351], [6.832, 0.906, 11.345], [5.39, 2.847, 9.866], [5.324, 7.146, 12.631], [0.892, 5.282, 7.025], [4.426, 1.811, 6.112], [4.299, 2.592, 7.535], [5.72, 2.302, 5.264], [7.378, 1.784, 23.371], [0.42, 2.871, 19.75], [2.125, 0.641, 23.79], [0.202, 8.39, 19.591], [3.878, 1.791, 23.371], [4.406, 1.236, 18.922], [0.871, 0.334, 15.977], [2.122, 5.894, 23.798], [0.375, 3.044, 21.792], [9.125, 8.334, 23.74], [1.72, 7.069, 19.266], [8.859, 5.211, 16.092], [3.746, 3.054, 19.628], [5.63, 0.641, 23.794], [5.698, 5.189, 15.805], [2.067, 1.683, 19.812], [1.957, 9.429, 20.182], [7.516, 2.999, 19.609], [7.771, 4.1, 18.043], [0.373, 5.57, 21.984], [3.873, 7.044, 23.368], [2.592, 0.108, 18.666], [9.126, 9.702, 22.262], [1.557, 3.325, 16.695], [7.327, 7.939, 19.686], [5.616, 3.763, 20.04], [9.199, 5.541, 18.347], [0.219, 10.242, 18.239], [9.123, 5.892, 23.801], [0.374, 1.787, 23.371], [5.627, 9.706, 22.265], [3.493, 3.676, 17.672], [5.625, 5.897, 23.798], [9.264, 4.279, 20.072], [3.69, 6.578, 17.822], [2.099, 4.192, 20.152], [7.378, 0.319, 21.973], [5.625, 3.083, 23.745], [9.126, 3.079, 23.754], [2.124, 9.708, 22.262], [2.122, 8.336, 23.734], [0.374, 8.296, 21.781], [7.376, 7.042, 23.37], [0.374, 0.323, 21.976], [9.125, 4.452, 22.279], [7.385, 3.042, 21.792], [5.621, 8.337, 23.74], [7.508, 6.732, 17.967], [3.876, 8.296, 21.782], [8.071, 7.55, 15.369], [1.677, 6.779, 17.204], [5.611, 6.932, 19.946], [2.469, 10.26, 14.837], [5.758, 10.413, 18.243], [0.801, 7.035, 15.308], [7.38, 8.291, 21.784], [3.874, 5.569, 21.985], [9.224, 1.736, 19.959], [3.879, 0.322, 21.978], [5.625, 4.457, 22.276], [2.127, 3.082, 23.746], [6.145, 9.632, 20.049], [9.182, 6.939, 19.882], [2.536, 5.24, 15.838], [0.373, 7.044, 23.368], [0.06, 2.68, 17.8], [3.775, 7.529, 19.694], [9.124, 0.636, 23.792], [7.707, 9.374, 17.914], [7.377, 5.568, 21.984], [2.122, 4.455, 22.274], [3.877, 3.044, 21.789], [4.726, 10.18, 16.422], [8.925, 0.308, 18.832], [4.058, 8.019, 15.027], [8.866, 8.693, 16.618], [3.677, 1.87, 14.311], [2.261, 1.372, 17.109], [1.851, 6.019, 14.153], [9.607, 10.042, 15.68], [9.005, 9.476, 20.161], [10.168, 7.618, 17.61], [4.214, 5.156, 16.785], [7.15, 6.091, 16.287], [7.246, 1.344, 18.407], [9.574, 6.478, 14.982], [0.646, 5.093, 17.641], [8.281, 2.72, 15.849], [0.794, 2.197, 15.226], [4.098, 9.174, 18.73]]}, "structure_after_r2SCAN": {"cell_angstrom": [10.5, 10.5, 29.0], "elements": "O O O O O Si Si O Si Si Si Si O O O O O O Si O O O Si O Si Si O Si Si O O O O O O Si O O O O Si O O O O Si Si Si O O O Si Si Si O O O O O O O Si O O O Si O O Si Si O O Hf Hf O Hf Hf O Hf O O O O O Hf O O O O Hf O O Hf Hf Hf Hf Hf O Hf O O Hf Hf O O O O O O O O Hf O O Hf O Hf O O O O O Hf O O Hf O O O O O Hf O O O O Hf O Hf O O O Hf O O Ga O Ga Tl O Ga O O O Ga Ga O Ga O Tl O O", "tags": "111000101010110100111100010011000101110011101011010100111101110001110000212121122211121111122121111122212111222222222221211111122122211121121222111111111111111111", "positions_angstrom": [[7.455, 0.747, 9.871], [1.47, 7.693, 9.961], [9.759, 8.54, 12.671], [3.056, 2.138, 5.321], [9.836, 2.84, 7.614], [6.588, 8.017, 8.57], [9.494, 6.937, 12.372], [6.633, 6.939, 7.366], [2.866, 8.236, 9.38], [5.746, 5.693, 6.878], [5.531, 3.553, 11.345], [9.728, 3.36, 6.059], [9.412, 9.584, 10.367], [3.855, 9.396, 13.004], [7.892, 8.933, 8.416], [2.698, 0.39, 11.14], [4.562, 0.267, 6.488], [6.863, 2.815, 7.554], [6.462, 6.648, 11.522], [1.616, 2.683, 11.723], [6.51, 2.384, 11.999], [6.434, 7.341, 10.042], [1.737, 2.535, 6.155], [1.404, 1.349, 7.231], [3.181, 6.99, 6.734], [0.934, 6.147, 10.07], [0.522, 5.616, 8.563], [4.098, 9.515, 7.355], [9.461, 9.948, 11.937], [3.193, 6.856, 13.49], [2.936, 9.624, 8.506], [5.341, 8.984, 8.244], [10.031, 4.957, 6.185], [0.211, 0.48, 12.132], [1.696, 6.51, 6.333], [1.298, 1.227, 11.163], [3.855, 8.554, 10.607], [2.071, 4.391, 13.51], [3.284, 7.019, 8.368], [5.412, 4.876, 8.24], [3.95, 9.913, 11.49], [0.633, 1.489, 9.707], [6.131, 5.047, 11.384], [1.871, 3.975, 6.923], [4.029, 3.651, 11.957], [6.883, 3.196, 5.959], [2.414, 4.058, 11.983], [4.209, 9.451, 16.158], [3.531, 8.483, 6.232], [2.864, 9.014, 17.095], [0.426, 2.668, 5.199], [4.343, 7.948, 13.57], [5.512, 3.273, 8.354], [0.095, 1.511, 8.186], [10.149, 6.315, 11.02], [7.923, 6.768, 12.133], [2.012, 5.144, 10.816], [9.983, 6.082, 13.628], [6.562, 4.777, 5.83], [5.401, 0.125, 11.341], [8.011, 0.16, 12.317], [8.512, 10.193, 9.184], [9.449, 0.382, 8.089], [4.343, 6.039, 6.154], [8.344, 2.953, 5.351], [6.841, 0.869, 11.393], [5.4, 2.894, 9.879], [5.556, 7.407, 12.628], [0.892, 5.282, 7.025], [4.426, 1.811, 6.112], [4.299, 2.592, 7.535], [5.72, 2.302, 5.264], [7.86, 1.537, 24.056], [0.874, 2.641, 20.452], [2.607, 0.393, 24.475], [0.716, 8.188, 20.29], [4.359, 1.543, 24.055], [4.808, 1.124, 19.46], [1.67, 0.451, 16.222], [2.604, 5.647, 24.483], [0.856, 2.796, 22.476], [9.607, 8.086, 24.424], [2.235, 6.96, 19.737], [9.308, 5.166, 16.61], [4.228, 2.882, 20.299], [6.112, 0.393, 24.478], [6.233, 5.177, 16.443], [2.554, 1.487, 20.534], [2.58, 9.139, 20.884], [7.991, 2.864, 20.282], [8.276, 3.948, 18.684], [0.854, 5.322, 22.668], [4.354, 6.797, 24.053], [2.913, -0.04, 19.319], [9.607, 9.454, 22.946], [2.079, 3.37, 17.393], [7.804, 7.725, 20.336], [6.09, 3.583, 20.739], [9.74, 5.333, 18.906], [0.789, 10.049, 19.236], [9.604, 5.645, 24.486], [0.856, 1.54, 24.056], [6.108, 9.458, 22.95], [3.977, 3.647, 18.338], [6.106, 5.649, 24.482], [9.752, 4.082, 20.749], [4.148, 6.602, 18.253], [2.557, 3.985, 20.81], [7.859, 0.072, 22.658], [6.106, 2.835, 24.43], [9.608, 2.831, 24.438], [2.606, 9.46, 22.946], [2.604, 8.088, 24.419], [0.856, 8.048, 22.466], [7.857, 6.794, 24.055], [0.856, 0.075, 22.66], [9.606, 4.204, 22.963], [7.866, 2.794, 22.477], [6.103, 8.089, 24.425], [8.065, 6.604, 18.591], [4.358, 8.049, 22.466], [8.634, 7.592, 16.003], [2.161, 6.846, 17.631], [6.032, 6.79, 20.483], [3.45, 10.636, 15.299], [6.205, 10.303, 18.88], [1.252, 6.77, 15.697], [7.862, 8.044, 22.468], [4.356, 5.321, 22.67], [9.678, 1.529, 20.617], [4.36, 0.075, 22.662], [6.107, 4.209, 22.96], [2.609, 2.834, 24.43], [6.583, 9.398, 20.65], [9.72, 6.719, 20.438], [3.133, 5.043, 16.251], [0.855, 6.796, 24.052], [0.515, 2.85, 18.509], [4.211, 7.507, 20.265], [9.606, 0.388, 24.476], [8.317, 9.323, 18.52], [7.859, 5.321, 22.669], [2.604, 4.207, 22.959], [4.359, 2.797, 22.473], [5.481, 10.003, 16.983], [9.381, 0.068, 19.57], [4.697, 8.248, 15.15], [9.528, 8.718, 17.205], [4.199, 2.486, 14.615], [2.53, 1.277, 17.788], [2.406, 5.754, 14.64], [10.442, 10.044, 16.362], [9.44, 9.219, 20.87], [10.759, 7.628, 18.17], [4.722, 5.109, 17.385], [7.675, 6.132, 16.879], [7.637, 1.235, 19.156], [9.976, 6.403, 15.386], [1.18, 5.143, 18.053], [8.658, 2.667, 16.572], [1.542, 2.387, 15.736], [4.482, 9.108, 19.224]]}, "run_times": ["melt and quench of 2 cells with the learned potential PET-MAD, 64 runs (162 atoms): 3,101 to 7,456 s each on 4 vCPUs (AMD EPYC, Intel Xeon).", "r²SCAN relaxation, 126 runs (162 atoms): 112 to 1,014 s each on 16 vCPUs (AMD EPYC, Intel Xeon).", "HSE06 single point, 4 runs (162 atoms): 435 to 557 s each on 16 vCPUs (AMD EPYC)."]}